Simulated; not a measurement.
{"formula": "LaSc3Pt2", "space_group": "Pmc2_1", "property": "plasma frequency and Fermi velocity", "method": {"name": "r²SCAN", "program": "The DFT code and BoltzTraP2 26.3.1", "known_error": "In our tests on 28 metals, its plasma frequencies missed the measured ones by 13% in the median and were mostly too high, most of all in the magnets Fe and FeSn, at 1.7 and 2.6 times the measured."}, "notes": ["BoltzTraP2 interpolated the bands from 900 irreducible k-points. The sums over the Fermi surface are at 300 K, without spin–orbit coupling. The plasma frequency is Drude's, unscreened. All electrons are taken to have one mean free path λ, which isn't calculated. Correlations that make electrons heavier are left out."], "values": {"plasma_frequency_eV": 1.72, "rms_fermi_velocity_1e5_m_per_s": 2.11, "resistivity_times_mean_free_path_1e-16_ohm_m2": 37.8, "lowest_plasma_frequency_eV": 1.48, "highest_plasma_frequency_eV": 2.06, "resistivity_times_mean_free_path_along_best_axis_1e-16_ohm_m2": 28.0, "resistivity_times_mean_free_path_along_worst_axis_1e-16_ohm_m2": 46.6}, "structure": {"cell": {"a": 4.559, "b": 8.616, "c": 6.847}, "sites": [["La", "2a", 0, 0.0723, 0], ["Sc", "2a", 0, 0.3439, 0.3645], ["Sc", "2b", 0.5, 0.1986, 0.6489], ["Sc", "2b", 0.5, 0.4297, 0.0245], ["Pt", "2a", 0, 0.3542, 0.7565], ["Pt", "2b", 0.5, 0.1715, 0.2661]], "relaxed_in": "r²SCAN", "starting_structure": "a calculated one from the Alexandria database"}, "ground_state": {"method": "r²SCAN", "program": "dft", "energy_above_hull_meV_per_atom": 24, "magnetic_order": "none"}, "notes_on_the_results": {"notes": ["The plasma frequency is 2.06 eV along a, 1.56 along c and 1.48 along b, with a root mean square of 1.72. On their own k-mesh, these sums have 0.57 states per eV and atom at the Fermi level.", "The resistivity times λ is 28.0 × 10⁻¹⁶ Ω m² along a, 44.9 along c and 46.6 along b, with a harmonic mean of 37.8."]}, "run_times": {"this_property": ["r²SCAN single point with band energies, 7 runs (12 atoms, 200 k-points): from 11 s (bands at 60 k-points) to 55 s (bands at 900 k-points) on 16 vCPUs (AMD EPYC), summing to 4.4 min.", "BoltzTraP2, band interpolation and Boltzmann transport, 4 runs (12 atoms, 9 bands): from 3 s (60 irreducible k-points) to 7 s (900 irreducible k-points) on 4 vCPUs (AMD EPYC), summing to 16 s.", "Together these used 72 vCPU-minutes."]}}